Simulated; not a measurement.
{"formula": "TaCrP", "space_group": "P-62m", "property": "plasma frequency and Fermi velocity", "method": {"name": "r²SCAN", "program": "The DFT code and BoltzTraP2 26.3.1", "known_error": "In our tests on 28 metals, its plasma frequencies missed the measured ones by 13% in the median and were mostly too high, most of all in the magnets Fe and FeSn, at 1.7 and 2.6 times the measured."}, "notes": ["BoltzTraP2 interpolated the bands from 1008 irreducible k-points. The sums over the Fermi surface are at 300 K, without spin–orbit coupling, averaged over magnetic domains. The plasma frequency is Drude's, unscreened. All electrons are taken to have one mean free path λ, which isn't calculated. Correlations that make electrons heavier are left out.", "These are the figures of the magnetic order that is given, and can change much with that order.", "The remaining notes are on the crystal's structure and ground state.", "r²SCAN puts the magnetic metals Cr, Fe and Co too low in energy beside many of their compounds, so one that has been made can seem unstable, most of all where that element is among its competing phases.", "r²SCAN can give a metal moments that are too large, or that the real one lacks, and can choose the wrong order."], "caution": "The crystal's structure or ground state is in some doubt; see the notes after the results.", "values": {"plasma_frequency_eV": 1.9, "rms_fermi_velocity_1e5_m_per_s": 2.0, "resistivity_times_mean_free_path_1e-16_ohm_m2": 29.0, "lowest_plasma_frequency_eV": 1.69, "highest_plasma_frequency_eV": 2.27, "resistivity_times_mean_free_path_along_best_axis_1e-16_ohm_m2": 21.2, "resistivity_times_mean_free_path_along_worst_axis_1e-16_ohm_m2": 35.6}, "structure": {"cell": {"a": 6.333, "c": 3.474}, "sites": [["Ta", "3f", 0.4107, 0, 0], ["Cr", "3g", 0.7535, 0, 0.5], ["P", "1a", 0, 0, 0], ["P", "2d", "1/3", "2/3", 0.5]], "relaxed_in": "r²SCAN", "starting_structure": "a calculated one from the Open Quantum Materials Database"}, "ground_state": {"method": "r²SCAN", "program": "dft", "energy_above_hull_meV_per_atom": 24, "magnetic_order": "antiferromagnetic"}, "notes_on_the_results": {"notes": ["The plasma frequency is 1.69 eV in the ab plane and 2.27 along c, with a root mean square of 1.90. On their own k-mesh, these sums have 0.47 states per eV and atom at the Fermi level.", "The resistivity times λ is 35.6 × 10⁻¹⁶ Ω m² in the ab plane and 21.2 along c, with a harmonic mean of 29.0.", "The remaining notes are on the crystal's structure and ground state.", "The crystal lies 24 meV per atom above another structure of this formula, one from the Materials Project in space group Pnma.", "In its magnetic order, a distortion strains the crystal by up to 0.2% and shifts atoms by up to 0.02 Å, which is averaged out in the structure that is given."]}, "run_times": {"this_property": ["r²SCAN single point with band energies, 8 runs (18 atoms, 336 k-points, spin-polarised): from 55 s (bands at 66 k-points) to 2.8 min (bands at 390 k-points) on 16 vCPUs, summing to 14 min.", "BoltzTraP2, band interpolation and Boltzmann transport, 4 runs (18 atoms): from 6 s (18 bands, 66 irreducible k-points) to 9 s (20 bands, 1,008 irreducible k-points) on 4 vCPUs (Intel Xeon), summing to 28 s.", "Together these used 3.7 vCPU-hours."]}}